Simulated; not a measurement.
{"formula": "RhPt7Bi2Sb2", "space_group": "I4/mmm", "property": "Bader charges", "method": {"name": "r²SCAN, with Bader's analysis of the density", "program": "our DFT code", "known_error": "In our tests on over 100 crystals, our DFT code's and VASP's mean charges of an element differed by 0.01 e in the median, and by about 0.3 e at most, in perchlorates, where our DFT code's match a calculation with all the electrons."}, "notes": ["Sites are numbered by element in the order of the structure's list, and are given only where an element's atoms differ by 0.05 e or more.", "A Bader charge is not an oxidation state: in a salt it's usually smaller, and in an alloy it also counts how the atoms share the space.", "Our own script averages the atoms' charges, and gives any maximum of the density on a bond between two like atoms of a non-metal or metalloid to those atoms.", "Electrons between the atoms, as in an electride, count as an atom's unless the density has a maximum there.", "The values leave out spin–orbit coupling.", "The remaining notes are on the crystal's structure and ground state.", "The magnetic orders were compared without spin–orbit coupling, which is strong on Rh, and can change which is lowest.", "r²SCAN can give a metal moments that are too large, or that the real one lacks, and can choose the wrong order."], "structure": {"cell": {"a": 3.976, "c": 31.609}, "sites": [["Rh", "2a", 0, 0, 0], ["Pt", "2b", 0, 0, 0.5], ["Pt", "4e", 0, 0, 0.301], ["Pt", "8g", 0, 0.5, 0.0622], ["Bi", "4e", 0, 0, 0.213], ["Sb", "4e", 0, 0, 0.3833]], "relaxed_in": "r²SCAN", "starting_structure": "a calculated one from the Alexandria database"}, "values": {"mean_charges_e": {"Rh": 0.34, "Pt": -0.47, "Bi": 0.68, "Sb": 0.79}, "charges_of_unlike_sites_e": {"Pt1": -0.21, "Pt2": -0.82, "Pt3": -0.36}, "mean_basin_volumes_Å3": {"Rh": 13.8, "Pt": 20.0, "Bi": 24.3, "Sb": 23.6}}, "ground_state": {"method": "r²SCAN", "program": "our DFT code", "energy_above_hull_meV_per_atom": 46, "magnetic_order": "antiferromagnetic"}, "run_times": {"this_property": ["Our DFT code, r²SCAN single point with Bader charges (24 atoms, 200 k-points, spin-polarised): 70 s on 16 vCPUs (AMD EPYC)."]}}